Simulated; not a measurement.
{"formula": "HfCrSi", "space_group": "Pnma", "property": "magnetocrystalline anisotropy and orbital moments", "method": {"name": "r²SCAN with spin–orbit coupling, in the projected form, by second variation, summed by tetrahedra, without the spins' canting", "program": "dft", "known_error": "On 20 ferromagnetic metals in our tests, given their measured structures and orders, it had the measured easy direction for 16 and the anisotropy constant within a factor of two for 10, but another order can reverse its sign. r²SCAN has no unique form for spins that can tilt. On 60 random magnets with small cells, in the DFT code but with smearing, older PAW data and coarser k-meshes, the spin–orbit part in its multicollinear form, which we trust less, differed from the projected form's by a median of 21%, and had the other sign for 6."}, "notes": ["In the calculated order, spins are opposed in all of the Cr–Cr pairs at 2.69 Å and in none at 3.65 Å. The real crystal's pattern can be another.", "With so heavy an element, second variation can be a third off a self-consistent result.", "The anisotropy is for 0 K, and includes the dipolar energy. We haven't tested the orbital moments against measurements.", "The remaining notes are on the crystal's structure and ground state.", "r²SCAN can give a metal moments that are too large, or that the real one lacks, and can choose the wrong order.", "r²SCAN's large moments on Cr made several metals' volumes over 5% too large in our tests."], "caution": "The crystal's structure or ground state is in some doubt; see the notes after the results.", "structure": {"cell": {"a": 6.634, "b": 3.645, "c": 7.854}, "sites": [["Hf", "4c", 0.034, 0.25, 0.1701], ["Cr", "4c", 0.1316, 0.25, 0.5587], ["Si", "4c", 0.2624, 0.25, 0.8638]], "relaxed_in": "r²SCAN", "starting_structure": "a calculated one from the Materials Project"}, "values": {"anisotropy_constant_MJ_per_m3": 0.16, "anisotropy_energy_meV_per_magnetic_atom": 0.048, "easy_axis": "a", "hard_axis": "b", "direction_is_clear_of_the_k_point_error": false, "orbital_moments_μB": {"spins along a": {"Hf": -0.01, "Cr": -0.029, "Si": -0.002}, "spins along c": {"Hf": -0.02, "Cr": -0.028, "Si": 0.002}}}, "ground_state": {"method": "r²SCAN", "program": "dft", "energy_above_hull_meV_per_atom": null, "magnetic_order": "antiferromagnetic"}, "notes_on_the_results": {"notes": ["Spin–orbit coupling is added to the collinear state by second variation. In r²SCAN the spin moments within atomic spheres are Hf ±0.13, Cr ±2.53 μB.", "The easiest direction comes out as a. Spins along c cost 0.048 meV per magnetic atom more, and along b, the hardest, 0.421. The barrier between the first two is K = 0.163 MJ/m³, to within about 0.088 from the k-points and how they are summed. K is too near its error, so which direction is easier isn't settled.", "In meV per magnetic atom, the energy along c less that along a is made of +0.062 from spin–orbit coupling in second variation with smearing, −0.001 from removing the smearing and −0.012 from the dipolar fields between the atoms (without a sample's shape). Half the change in each element's spin–orbit energy is Hf +0.039, Cr +0.027, Si −0.004. That splits what two elements cause together equally between them, and would add up to the first part if second order were exact.", "Orbital moments are means over a site's atoms, projected on orthogonalised (Löwdin) atomic orbitals, in second variation, and positive where parallel to the atom's spin.", "The dipolar part is summed over the spin density of the run without spin–orbit coupling. It leaves out each atom's field on itself, taking an atom to be all the points that lie nearest to it.", "In its projected form, r²SCAN sees the spin density only along the direction that is being tested, so a tilt of the spins away from that direction has no exchange field. Symmetry lets the spins cant when they lie along some of these directions. The projected form leaves out the energy of that canting, which can exceed the whole anisotropy, and reverse its sign.", "The finest k-mesh has 6,750 points. The directions' energies are summed on it by tetrahedra, which have no smearing but converge more slowly with the k-mesh. The density, the spin and orbital moments and the elements' shares have a Gaussian smearing of 0.1 eV. The PAW data and the cutoff, of 528 eV, are the defaults of the DFT code.", "The remaining notes are on the crystal's structure and ground state.", "Learned potentials relaxed some other structures of this formula and put them higher, and DFT didn't calculate them, so one may still be lower.", "The energy above the hull isn't given."]}, "run_times": {"this_property": ["r²SCAN single point (12 atoms, 250 k-points, spin-polarised): 66 s on 8 vCPUs (Intel Xeon).", "NumPy and SciPy, dipolar sum over the spin density: 6 s on 8 vCPUs (Intel Xeon).", "r²SCAN single point with force-theorem magnetic anisotropy, continued from the converged state, 2 runs (12 atoms, 250 k-points, spin-polarised): 7.8 min (2,000-point k-mesh for the non-self-consistent bands) and 19 min (6,750-point k-mesh for the non-self-consistent bands) on 8 vCPUs (Intel Xeon).", "Together these used 3.8 vCPU-hours."]}}